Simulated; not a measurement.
{"material": "amorphous La₂O₃", "defect": "interstitial Ti", "method": "These results are calculated by density functional theory, in the hybrid HSE06 unless a key names another functional. The film is modelled by 6 periodic cells, with no surface, which were chosen from 9 for a low energy and a wide gap. First the learned potential PET-MAD-S 1.6 quenched them from the melt at about 400 K/ps, with springs to keep hot anions from pairing. r²SCAN then aged each by keeping whichever of over 100 local disturbances lowered it, and r²SCAN+rVV10 relaxed it to zero stress. Plain r²SCAN then relaxed its atoms once more. Each site is a random hollow of a cell. The film only relaxes about the defect, and isn't melted or annealed with it, so an impurity that was there during growth may be bonded otherwise. The search can move the defect by a bond or more, and to another place at each charge. Our plane-wave PAW DFT code relaxed each charge at fixed volume and spin, first in r²SCAN (500 eV) from distorted starts and from the neighbouring charges' structures, and then in HSE06 (450 eV) from the best of those, at Γ. Spin–orbit coupling and zero-point motion are left out. Charged cells have Kumagai and Oba's correction, and vertical levels that of Gake et al., both in our own code, with the film's dielectric constants from perturbation theory in r²SCAN, at Γ in one to three of its cells.", "known_error": "In our tests, mostly on vacancies, H and main-group guests in oxides and nitrides, a site's thermodynamic level in HSE06 moved by 0.05 eV in VASP at the same structures (root mean square), by 0.2 in a cell four times as large, and by 0.2 with 60% more starts, which moved a mean of six sites by 0.1. Most hardly moved, and a few by 1 eV or more. Those starts moved HSE06's vertical levels by 0.4 eV, and formation energies in both HSE06 and r²SCAN by 0.2, apart from two sites in Si₃N₄. Where we compared them, HSE06's gaps of such cells lay from about 1.5 eV under measured ones (SiO₂ and AlN) to about 1 over (Nb₂O₅), so whether a level near an edge is in a real film's gap isn't settled.", "check_against_measurements": "In HSE06, eleven vertical levels in amorphous oxides were 0.9 eV from measured absorption, photoemission and detrapping energies (root mean square), which misses our bar of 0.6, though an absorption also has the attraction that these leave out. The error in a change was 1.2 eV, against 2.1 for predicting none. HSE06's thermodynamic levels in two silicate glasses failed against redox potentials in melts: under 80% of pairs were in order, and changes were worse than predicting none. A melt compensates each charge and these cells don't, and the errors follow the defect's charge, by about 1 eV for each unit.", "warnings": [], "definitions": "A level is the Fermi level at which two relaxed charges are equal in energy, whatever barrier lies between them. A vertical level keeps the atoms of its first charge, and has no attraction between electron and hole. Each method's edges are its own highest filled and lowest empty levels of the same cell with nothing added. They can be tail states, and they and the film's own traps can lie on the miscoordinated atoms that a fast quench leaves. U is the level at which a charge gains an electron less that at which it loses one. It is given only at sites where every carrier is on or beside the defect, and the spin on the Ti changes in both steps with no bond between anions made or broken, so its mean needn't be the difference of the mean levels. A carrier counts as spread if under about half of it lies in a sphere of 15 atoms' volume. So small a cell can't hold a shallow, hydrogen-like state. A state with no unpaired electron is spin-restricted. Each method has its own state of each charge, which is the lowest that it found, except that one with a spread carrier has to be 0.7 eV lower to count, and one with a carrier trapped elsewhere 0.5 eV. Charges that weren't tried can be lower, as the film itself can trap further carriers. A bond is any contact within 0.45 Å of the covalent radii's sum that no third atom bridges at over 80°. Formation energies have the Fermi level at the method's own valence edge, and exchange atoms with ω-Ti. They leave out what the glass itself gained, where undoing the defect shows a gain. If the Ti held all the change, its formal valence would be the charge. An atom's spin or share is that in its Voronoi cell.", "charges_tried": ["+4", "+3", "+2", "+1", "0"], "site": "4 of 6", "place_angstrom": [4.23, 8.96, 0.67], "the_host_cells_atoms_by_number_of_bonds_in_r2scan": {"La": {"5": 1, "6": 29, "7": 12}, "O": {"3": 2, "4": 48, "5": 13}}, "structure_before_relaxing_made_from_the_r2scan_host": {"lattice_angstrom": [[11.757, 0.444, 0.135], [0.454, 12.668, -0.64], [0.139, -0.635, 12.331]], "positions_angstrom": {"La1": [8.71, 5.43, 1.19], "La2": [9.55, 11.95, 7.87], "La3": [7.86, 2.36, 2.75], "La4": [1.95, 3.36, 6.98], "La5": [11.93, 8.4, 2.04], "La6": [4.25, 1.99, 0.21], "La7": [7.84, 1.66, 11.31], "La8": [10.74, 0.7, 5.07], "La9": [5.92, 7.7, 11.26], "La10": [7.96, 8.59, 8.49], "La11": [1.58, 0.22, 9.69], "La12": [5.89, 8.88, 5.01], "La13": [4.77, 3.44, 4.09], "La14": [8.48, 4.96, 9.33], "La15": [11.64, 6.86, 7.69], "La16": [9.58, 9.23, 5.08], "La17": [0.75, 4.05, 10.49], "La18": [1.77, 1.39, 3.23], "La19": [6.97, 2.6, 7.31], "La20": [8.02, 5.66, 5.15], "La21": [7.64, 12.29, 4.85], "La22": [10.27, 7.35, 11.23], "La23": [2.16, 4.77, 1.53], "La24": [5.25, -0.96, 9.1], "La25": [11.74, 10.65, 10.45], "La26": [5.3, 6.48, 2.18], "La27": [1.14, 10.42, 6.13], "La28": [3.4, 10.69, 11.77], "La29": [4.45, 4.34, 10.56], "La30": [5.99, 12.09, 1.92], "La31": [3.02, 10.23, 2.89], "La32": [3.41, 8.79, 8.27], "La33": [8.03, 10.83, 11.3], "La34": [2.44, 7.03, 4.78], "La35": [10.4, 11.67, 1.53], "La36": [8.1, 8.89, 1.88], "La37": [10.56, 2.59, 7.92], "La38": [-0.41, 4.47, 4.18], "La39": [3.42, 0.09, 6.18], "La40": [2.16, 7.85, -0.99], "La41": [11.33, 1.46, 12.9], "La42": [5.42, 6.02, 7.64], "O43": [1.22, 5.28, 5.9], "O44": [2.26, 9.37, 10.19], "O45": [12.27, 3.6, 2.28], "O46": [11.42, 0.79, 2.72], "O47": [8.13, 8.54, 11.21], "O48": [9.83, 7.42, 1.35], "O49": [8.14, 11.16, 1.25], "O50": [3.04, 2.19, 5.17], "O51": [7.15, 7.37, 3.6], "O52": [9.23, 4.46, 3.45], "O53": [9.61, 6.99, 8.87], "O54": [2.68, 3.68, -0.59], "O55": [0.21, 11.49, 8.22], "O56": [11.57, 2.82, 5.55], "O57": [4.14, 5.89, 12.44], "O58": [7.67, 10.12, 3.98], "O59": [8.8, 4.18, 7.06], "O60": [11.78, 2.26, 10.63], "O61": [3.45, 11.12, 7.32], "O62": [9.78, 4.99, 11.3], "O63": [6.14, 4.03, 8.84], "O64": [3.19, -0.22, 2.12], "O65": [0.87, 6.11, 3.08], "O66": [4.05, 6.95, 9.64], "O67": [11.14, 9.86, 0.01], "O68": [1.39, 9.01, 4.0], "O69": [4.2, 7.62, 6.37], "O70": [7.09, 7.39, 6.56], "O71": [13.69, 14.31, 7.12], "O72": [5.5, 10.52, 0.1], "O73": [5.76, 9.51, 9.17], "O74": [6.49, 4.34, 2.66], "O75": [6.12, 1.35, 4.09], "O76": [7.22, -0.28, 10.12], "O77": [0.99, 5.61, 12.44], "O78": [6.4, 1.03, 0.96], "O79": [5.87, 2.76, 11.55], "O80": [8.88, 1.02, 6.71], "O81": [3.78, -0.25, 10.81], "O82": [12.29, 7.08, 9.96], "O83": [5.61, 0.5, 7.2], "O84": [6.84, 6.63, 9.42], "O85": [1.34, 8.31, 6.98], "O86": [6.98, 7.05, 0.62], "O87": [3.42, 2.74, 2.22], "O88": [8.81, 0.43, 3.86], "O89": [9.71, -0.54, 12.38], "O90": [10.12, 6.95, 5.48], "O91": [10.69, 11.2, 5.74], "O92": [6.01, 4.39, 5.95], "O93": [0.95, -0.69, 11.87], "O94": [3.63, 5.39, 3.43], "O95": [8.66, 2.35, 9.26], "O96": [4.29, 8.31, 3.43], "O97": [7.96, 10.53, 6.83], "O98": [9.0, 3.03, 0.78], "O99": [5.02, 11.23, 4.12], "O100": [2.27, 9.46, 0.83], "O101": [10.22, 9.7, 2.94], "O102": [9.67, 10.15, 9.38], "O103": [11.62, 4.51, 8.41], "O104": [2.73, 4.11, 9.02], "O105": [1.92, 11.98, 4.32], "Ti106": [4.23, 8.96, 0.67]}}, "gap_in_hse06_ev": 4.81, "gap_in_r2scan_ev": 3.78, "levels": [{"charges": "+4/+3", "above_valence_edge_in_hse06_ev": 3.66, "below_conduction_edge_in_hse06_ev": 1.16, "above_valence_edge_in_r2scan_ev": 2.99}, {"charges": "+3/+2", "above_valence_edge_in_hse06_ev": 3.94, "below_conduction_edge_in_hse06_ev": 0.87, "above_valence_edge_in_r2scan_ev": 3.12}, {"charges": "+2/+1", "above_valence_edge_in_hse06_ev": 4.3, "below_conduction_edge_in_hse06_ev": 0.51, "above_valence_edge_in_r2scan_ev": 3.43, "notes_on_hse06": ["Here the spin changes on the atoms beside the Ti, and hardly on the Ti itself."]}, {"charges": "+1/0", "above_valence_edge_in_hse06_ev": 3.82, "below_conduction_edge_in_hse06_ev": 1.0, "above_valence_edge_in_r2scan_ev": 3.07, "notes_on_hse06": ["Here a carrier lies mainly on the film's atoms beyond the defect's first neighbours at charge 0, in a trap that the film has anyway or that the defect made."]}, {"charges": "+2/0", "above_valence_edge_in_hse06_ev": 4.06, "below_conduction_edge_in_hse06_ev": 0.75, "above_valence_edge_in_r2scan_ev": 3.25, "notes_on_hse06": ["Here a carrier lies mainly on the film's atoms beyond the defect's first neighbours at charge 0, in a trap that the film has anyway or that the defect made."]}], "vertical_levels": [{"from_charge": "+3", "to_charge": "+4", "above_valence_edge_in_hse06_ev": 2.24, "below_conduction_edge_in_hse06_ev": 2.57}, {"from_charge": "+1", "to_charge": "+2", "above_valence_edge_in_hse06_ev": 3.35, "below_conduction_edge_in_hse06_ev": 1.46}], "u_by_charge_in_hse06_ev": {"+3": 0.28}, "gained_by_the_glass_itself_in_hse06_ev": 0.13, "gained_by_the_glass_itself_in_r2scan_ev": 0.21, "states_in_hse06": [{"charge": "+4", "unpaired_electrons": 0, "lowest_of_the_charges_tried_at_fermi_levels": "below 3.66 eV", "formation_energy_in_r2scan_ev": -11.4, "correction_included_in_hse06_ev": 1.56, "bonds_of_the_added_Ti": "O at 1.78, O at 1.80, O at 1.82, O at 1.84 Å", "unpaired_electrons_tried_in_either_method": [0], "starts": {"HSE06": 2, "r²SCAN": 7}, "largest_force_ev_per_angstrom": 0.011, "relaxed_positions_of_atoms_that_moved_over_0.15_angstrom": {"La1": [9.06, 5.47, 0.95], "La2": [9.51, 12.15, 7.97], "La3": [7.67, 2.16, 2.54], "La4": [2.36, 3.57, 7.11], "La5": [11.87, 8.28, 1.95], "La6": [4.27, 2.01, 0.37], "La7": [7.59, 2.3, 11.05], "La9": [6.15, 7.57, 11.02], "La10": [7.97, 8.8, 8.29], "La11": [1.75, 0.23, 9.77], "La12": [5.79, 8.91, 4.72], "La13": [4.65, 3.31, 4.31], "La14": [8.83, 5.14, 8.93], "La15": [11.76, 6.91, 7.6], "La17": [0.61, 4.12, 10.5], "La19": [6.82, 2.6, 7.5], "La20": [8.09, 5.89, 4.85], "La21": [7.62, 12.36, 4.98], "La22": [10.18, 7.59, 11.06], "La24": [5.37, -0.85, 9.12], "La26": [5.68, 5.74, 1.94], "La27": [0.96, 10.33, 6.36], "La30": [5.87, 11.97, 2.12], "La31": [2.39, 10.65, 3.08], "La32": [3.63, 8.86, 8.2], "La33": [8.15, 11.13, 11.33], "La35": [10.36, 11.55, 1.63], "La36": [7.98, 8.86, 1.68], "La37": [10.98, 2.4, 8.05], "La39": [3.3, 0.13, 6.33], "La40": [2.06, 7.81, -1.35], "La41": [11.22, 1.43, 12.72], "O43": [1.38, 5.28, 5.89], "O45": [12.22, 3.42, 2.19], "O46": [11.83, 0.01, 3.09], "O47": [8.09, 8.74, 11.34], "O48": [9.86, 7.57, 1.04], "O50": [2.81, 2.08, 5.11], "O51": [6.91, 7.32, 3.29], "O52": [9.48, 5.02, 3.22], "O53": [9.71, 7.3, 8.64], "O55": [0.2, 11.7, 8.25], "O56": [11.31, 2.77, 5.65], "O57": [4.26, 6.36, 12.6], "O58": [7.52, 10.24, 3.96], "O59": [7.53, 4.75, 6.86], "O61": [3.48, 11.22, 7.54], "O62": [9.94, 5.15, 11.06], "O63": [6.18, 3.57, 9.48], "O66": [4.21, 6.92, 9.59], "O67": [11.35, 9.85, -0.07], "O68": [1.28, 9.0, 4.1], "O69": [4.45, 7.61, 6.29], "O70": [7.54, 8.0, 6.07], "O71": [13.9, 14.6, 7.38], "O72": [5.14, 9.76, 0.64], "O73": [5.84, 9.59, 9.28], "O74": [6.67, 4.15, 3.32], "O75": [6.01, 1.18, 4.07], "O76": [7.23, 0.17, 10.2], "O77": [1.15, 5.59, 12.42], "O78": [6.27, 0.91, 1.04], "O79": [5.82, 3.26, 12.4], "O80": [8.73, 1.03, 6.75], "O81": [3.86, -0.25, 10.98], "O84": [7.04, 6.66, 9.13], "O85": [1.58, 8.24, 7.05], "O86": [7.12, 6.84, 0.42], "O88": [8.9, 0.55, 3.72], "O89": [9.84, -0.61, 12.52], "O90": [10.25, 6.84, 5.45], "O91": [10.51, 11.1, 5.88], "O92": [4.7, 3.91, 6.65], "O94": [3.8, 5.37, 3.33], "O95": [8.84, 2.67, 9.05], "O96": [4.02, 8.38, 3.05], "O97": [7.71, 10.94, 7.09], "O98": [8.91, 3.05, 0.59], "O99": [4.56, 11.18, 4.08], "O100": [2.38, 9.25, 0.87], "O101": [10.08, 9.54, 2.87], "O102": [9.62, 10.34, 9.46], "O103": [11.33, 4.56, 8.36], "O104": [2.57, 4.47, 9.25], "O105": [1.68, 11.95, 4.86], "Ti106": [3.97, 8.52, 1.28]}}, {"charge": "+3", "unpaired_electrons": 1, "carriers": "on or beside the defect", "lowest_of_the_charges_tried_at_fermi_levels": "above 3.66 eV and below 3.94 eV", "formation_energy_in_r2scan_ev": -8.41, "correction_included_in_hse06_ev": 0.98, "bonds_of_the_added_Ti": "O at 1.83, O at 1.85, O at 1.94, O at 2.03 Å", "atoms_with_most_spin": [{"atom": "Ti106", "spin": 0.74}], "unpaired_electrons_tried_in_either_method": [1], "starts": {"HSE06": 2, "r²SCAN": 12}, "largest_force_ev_per_angstrom": 0.041, "relaxed_positions_of_atoms_that_moved_over_0.15_angstrom": {"La1": [9.1, 5.46, 0.95], "La2": [9.52, 12.16, 7.96], "La3": [7.66, 2.16, 2.52], "La4": [2.38, 3.56, 7.1], "La5": [11.9, 8.29, 1.95], "La7": [7.61, 2.3, 11.03], "La9": [6.14, 7.55, 11.02], "La10": [7.99, 8.79, 8.29], "La11": [1.77, 0.2, 9.77], "La12": [5.8, 8.93, 4.73], "La13": [4.65, 3.33, 4.28], "La14": [8.84, 5.13, 8.92], "La15": [11.8, 6.91, 7.63], "La19": [6.84, 2.61, 7.48], "La20": [8.07, 5.9, 4.81], "La22": [10.21, 7.56, 11.06], "La26": [5.66, 5.75, 1.84], "La27": [0.97, 10.34, 6.33], "La30": [5.89, 11.94, 2.1], "La31": [2.43, 10.59, 3.05], "La32": [3.62, 8.84, 8.21], "La33": [8.15, 11.11, 11.31], "La36": [7.98, 8.86, 1.65], "La37": [11.01, 2.39, 8.04], "La39": [3.31, 0.13, 6.31], "La40": [2.13, 7.8, -1.23], "La41": [11.24, 1.41, 12.72], "O43": [1.4, 5.28, 5.9], "O45": [12.23, 3.4, 2.18], "O46": [11.82, 0.04, 3.06], "O47": [8.12, 8.72, 11.31], "O48": [9.87, 7.57, 1.05], "O50": [2.82, 2.09, 5.1], "O51": [6.88, 7.35, 3.26], "O52": [9.48, 5.01, 3.22], "O53": [9.74, 7.29, 8.65], "O55": [0.21, 11.7, 8.23], "O56": [11.32, 2.75, 5.64], "O57": [4.25, 6.25, 12.46], "O58": [7.54, 10.25, 3.94], "O59": [7.55, 4.75, 6.83], "O61": [3.49, 11.22, 7.53], "O62": [9.96, 5.13, 11.04], "O63": [6.25, 3.63, 9.45], "O66": [4.24, 6.92, 9.54], "O67": [11.32, 9.87, -0.07], "O68": [1.22, 9.01, 4.11], "O69": [4.46, 7.6, 6.3], "O70": [7.57, 8.0, 6.05], "O71": [13.92, 14.59, 7.38], "O72": [5.28, 9.72, 0.7], "O73": [5.86, 9.58, 9.27], "O74": [6.67, 4.16, 3.28], "O75": [6.02, 1.2, 4.06], "O76": [7.23, 0.17, 10.19], "O78": [6.27, 0.89, 1.04], "O79": [5.83, 3.21, 12.35], "O80": [8.72, 1.02, 6.73], "O81": [3.86, -0.3, 10.99], "O84": [7.07, 6.66, 9.12], "O85": [1.59, 8.26, 7.04], "O86": [7.17, 6.8, 0.38], "O88": [8.89, 0.56, 3.7], "O89": [9.85, -0.61, 12.49], "O90": [10.26, 6.83, 5.44], "O91": [10.51, 11.12, 5.87], "O92": [4.72, 3.91, 6.63], "O94": [3.8, 5.39, 3.3], "O95": [8.87, 2.65, 9.03], "O96": [3.94, 8.5, 3.22], "O97": [7.71, 10.94, 7.08], "O98": [8.93, 3.04, 0.57], "O99": [4.62, 11.22, 4.1], "O100": [2.36, 9.13, 0.87], "O101": [10.09, 9.54, 2.86], "O102": [9.63, 10.34, 9.43], "O103": [11.35, 4.55, 8.35], "O104": [2.61, 4.43, 9.23], "O105": [1.71, 11.94, 4.82], "Ti106": [4.1, 8.48, 1.4]}}, {"charge": "+2", "unpaired_electrons": 2, "carriers": "on or beside the defect", "lowest_of_the_charges_tried_at_fermi_levels": "above 3.94 eV and below 4.06 eV", "formation_energy_in_r2scan_ev": -5.29, "correction_included_in_hse06_ev": 0.54, "bonds_of_the_added_Ti": "O at 1.88, O at 1.92, O at 1.96, O at 2.00 Å", "atoms_with_most_spin": [{"atom": "Ti106", "spin": 1.01}, {"atom": "La28", "spin": 0.17, "from_the_added_atom_angstrom": 3.4, "bonds": "O at 2.34, O at 2.35, O at 2.38, O at 2.40, O at 2.81, O at 3.16 Å"}, {"atom": "La9", "spin": 0.14, "from_the_added_atom_angstrom": 3.2, "bonds": "O at 2.31, O at 2.32, O at 2.52, O at 2.55, O at 2.66, O at 2.72, O at 2.72 Å"}, {"atom": "La40", "spin": 0.12, "from_the_added_atom_angstrom": 3.3, "bonds": "O at 2.28, O at 2.41, O at 2.41, O at 2.53, O at 2.60, O at 2.61 Å"}], "other_minima": [{"uncorrected_energy_over_this_in_hse06_ev": -0.14, "unpaired_electrons": 2, "carriers": "some trapped elsewhere in the film"}], "unpaired_electrons_tried_in_either_method": [0, 2], "starts": {"HSE06": 2, "r²SCAN": 16}, "largest_force_ev_per_angstrom": 0.024, "relaxed_positions_of_atoms_that_moved_over_0.15_angstrom": {"La1": [9.1, 5.43, 0.97], "La2": [9.5, 12.17, 7.93], "La3": [7.6, 2.12, 2.54], "La4": [2.39, 3.59, 7.15], "La5": [11.91, 8.29, 1.94], "La6": [4.27, 1.93, 0.36], "La7": [7.67, 2.26, 11.06], "La8": [10.55, 0.71, 5.08], "La9": [6.09, 7.58, 11.0], "La10": [7.98, 8.78, 8.3], "La11": [1.73, 0.22, 9.83], "La12": [5.78, 8.89, 4.69], "La13": [4.64, 3.32, 4.31], "La14": [8.82, 5.11, 8.96], "La15": [11.79, 6.92, 7.64], "La19": [6.83, 2.6, 7.51], "La20": [8.1, 5.88, 4.84], "La21": [7.54, 12.35, 4.97], "La22": [10.21, 7.54, 11.08], "La26": [5.67, 5.73, 1.87], "La27": [0.96, 10.39, 6.27], "La30": [5.92, 11.87, 2.1], "La31": [2.58, 10.49, 3.06], "La32": [3.57, 8.85, 8.2], "La33": [8.15, 11.09, 11.29], "La35": [10.34, 11.53, 1.6], "La36": [7.96, 8.82, 1.64], "La37": [11.01, 2.38, 8.03], "La39": [3.28, 0.15, 6.32], "La40": [2.17, 7.78, -1.26], "La41": [11.25, 1.32, 12.9], "La42": [5.51, 5.97, 7.53], "O43": [1.41, 5.29, 5.93], "O46": [11.5, 0.51, 2.83], "O47": [8.11, 8.71, 11.24], "O48": [9.88, 7.54, 1.04], "O50": [2.79, 2.12, 5.15], "O51": [6.92, 7.29, 3.28], "O52": [9.51, 5.01, 3.24], "O53": [9.72, 7.26, 8.66], "O54": [2.8, 3.61, -0.51], "O55": [0.19, 11.75, 8.2], "O56": [11.24, 2.78, 5.67], "O57": [4.28, 6.16, 12.45], "O58": [7.53, 10.22, 3.93], "O59": [7.58, 4.72, 6.85], "O60": [11.85, 2.21, 10.76], "O61": [3.45, 11.22, 7.5], "O62": [9.95, 5.1, 11.06], "O63": [6.31, 3.61, 9.5], "O66": [4.23, 6.87, 9.46], "O68": [1.23, 9.03, 4.15], "O69": [4.41, 7.62, 6.28], "O70": [7.51, 7.95, 6.08], "O71": [13.91, 14.59, 7.4], "O72": [5.53, 9.63, 0.95], "O74": [6.67, 4.13, 3.31], "O75": [5.93, 1.19, 4.07], "O76": [7.21, 0.16, 10.18], "O77": [1.13, 5.54, 12.42], "O78": [6.25, 0.81, 1.05], "O79": [5.87, 3.14, 12.38], "O80": [8.66, 1.03, 6.71], "O81": [3.85, -0.34, 10.99], "O83": [5.45, 0.62, 7.25], "O84": [7.06, 6.65, 9.12], "O85": [1.53, 8.32, 7.05], "O86": [7.17, 6.77, 0.39], "O89": [9.81, -0.63, 12.48], "O90": [10.26, 6.86, 5.45], "O91": [10.5, 11.14, 5.84], "O92": [4.72, 3.92, 6.68], "O94": [3.81, 5.37, 3.33], "O95": [8.9, 2.6, 9.05], "O96": [3.93, 8.5, 3.17], "O97": [7.69, 10.93, 7.07], "O98": [8.94, 3.0, 0.65], "O99": [4.66, 11.18, 4.17], "O100": [2.28, 9.11, 0.98], "O101": [10.11, 9.53, 2.88], "O102": [9.62, 10.34, 9.39], "O103": [11.37, 4.54, 8.38], "O104": [2.6, 4.41, 9.3], "O105": [1.67, 12.01, 4.65], "Ti106": [4.11, 8.44, 1.26]}}, {"charge": "+1", "unpaired_electrons": 1, "carriers": "on or beside the defect", "formation_energy_in_r2scan_ev": -1.85, "correction_included_in_hse06_ev": 0.21, "bonds_of_the_added_Ti": "O at 1.89, O at 2.01, O at 2.06, O at 2.07 Å", "atoms_with_most_spin": [{"atom": "Ti106", "spin": 1.04}, {"atom": "La26", "spin": 0.16, "from_the_added_atom_angstrom": 3.1, "bonds": "O at 2.32, O at 2.42, O at 2.46, O at 2.50, O at 2.53, O at 2.70 Å"}, {"atom": "La28", "spin": -0.13, "from_the_added_atom_angstrom": 3.3, "bonds": "O at 2.32, O at 2.41, O at 2.45, O at 2.47, O at 2.67, O at 2.68 Å"}, {"atom": "La40", "spin": -0.12, "from_the_added_atom_angstrom": 3.3, "bonds": "O at 2.31, O at 2.40, O at 2.48, O at 2.52, O at 2.61, O at 2.62, O at 3.02 Å"}], "other_minima": [{"uncorrected_energy_over_this_in_hse06_ev": -0.46, "unpaired_electrons": 3, "carriers": "some trapped elsewhere in the film"}, {"uncorrected_energy_over_this_in_hse06_ev": -0.4, "unpaired_electrons": 1, "carriers": "some trapped elsewhere in the film"}, {"uncorrected_energy_over_this_in_hse06_ev": -0.4, "unpaired_electrons": 3, "carriers": "some trapped elsewhere in the film"}], "unpaired_electrons_tried_in_either_method": [1, 3], "starts": {"HSE06": 5, "r²SCAN": 20}, "largest_force_ev_per_angstrom": 0.041, "relaxed_positions_of_atoms_that_moved_over_0.15_angstrom": {"La1": [9.24, 5.42, 0.99], "La2": [9.53, 12.12, 7.93], "La3": [7.61, 2.2, 2.58], "La4": [2.37, 3.64, 7.19], "La6": [4.2, 1.93, 0.37], "La7": [7.6, 2.21, 11.1], "La8": [10.54, 0.75, 5.08], "La9": [6.07, 7.54, 11.03], "La10": [7.98, 8.74, 8.3], "La11": [1.72, 0.09, 9.79], "La12": [5.79, 8.88, 4.66], "La13": [4.62, 3.39, 4.31], "La14": [8.82, 5.07, 9.03], "La15": [11.79, 6.97, 7.66], "La16": [9.48, 9.19, 4.98], "La17": [0.66, 3.94, 10.6], "La19": [6.84, 2.59, 7.52], "La20": [8.12, 5.85, 4.85], "La21": [7.54, 12.36, 4.96], "La22": [10.21, 7.55, 11.09], "La26": [5.72, 5.78, 1.82], "La27": [0.98, 10.39, 6.17], "La28": [3.49, 10.52, 11.74], "La30": [5.92, 11.96, 2.07], "La31": [2.68, 10.47, 2.98], "La32": [3.59, 8.86, 8.15], "La33": [8.16, 11.07, 11.29], "La35": [10.3, 11.57, 1.61], "La36": [7.98, 8.81, 1.62], "La37": [11.02, 2.39, 8.08], "La38": [-0.27, 4.5, 4.29], "La39": [3.28, 0.19, 6.28], "La40": [2.2, 7.77, -1.34], "La41": [11.24, 1.25, 12.86], "La42": [5.57, 6.02, 7.49], "O43": [1.41, 5.32, 5.94], "O44": [2.36, 9.42, 10.03], "O46": [11.41, 0.65, 2.78], "O47": [8.09, 8.68, 11.32], "O48": [9.9, 7.57, 1.09], "O50": [2.76, 2.19, 5.15], "O51": [7.05, 7.31, 3.29], "O52": [9.53, 4.92, 3.29], "O53": [9.71, 7.19, 8.66], "O55": [0.21, 11.66, 8.15], "O56": [11.24, 2.79, 5.69], "O57": [4.21, 6.04, 12.45], "O58": [7.55, 10.22, 3.94], "O59": [7.61, 4.7, 6.89], "O60": [11.83, 2.12, 10.68], "O61": [3.46, 11.22, 7.43], "O62": [10.08, 5.11, 11.07], "O63": [6.3, 3.55, 9.51], "O66": [4.27, 6.87, 9.41], "O68": [1.25, 9.07, 4.04], "O69": [4.41, 7.63, 6.23], "O70": [7.43, 7.87, 6.14], "O71": [13.94, 14.62, 7.43], "O72": [5.28, 9.98, 0.84], "O74": [6.67, 4.18, 3.37], "O75": [5.92, 1.27, 4.1], "O76": [7.22, 0.12, 10.16], "O78": [6.27, 0.9, 1.03], "O79": [5.78, 3.13, 12.35], "O80": [8.68, 1.02, 6.74], "O81": [3.87, -0.34, 10.95], "O82": [12.17, 7.78, 9.85], "O83": [5.46, 0.61, 7.24], "O84": [7.07, 6.62, 9.17], "O85": [1.56, 8.32, 6.92], "O86": [7.31, 6.61, 0.34], "O88": [8.67, 0.5, 3.81], "O90": [10.28, 6.89, 5.45], "O91": [10.52, 11.14, 5.8], "O92": [4.7, 3.96, 6.72], "O93": [0.99, -0.84, 11.89], "O94": [3.82, 5.42, 3.32], "O95": [8.9, 2.59, 9.1], "O96": [3.97, 8.51, 3.15], "O97": [7.72, 10.9, 7.04], "O98": [8.92, 3.01, 0.64], "O99": [4.71, 11.22, 4.15], "O100": [2.29, 9.18, 0.87], "O101": [10.11, 9.56, 2.88], "O103": [11.41, 4.55, 8.43], "O104": [2.47, 4.62, 9.34], "O105": [1.7, 12.04, 4.56], "Ti106": [4.21, 8.46, 1.15]}}, {"charge": "0", "unpaired_electrons": 2, "carriers": "some trapped elsewhere in the film", "lowest_of_the_charges_tried_at_fermi_levels": "above 4.06 eV", "formation_energy_in_r2scan_ev": 1.22, "bonds_of_the_added_Ti": "O at 1.88, O at 1.94, O at 1.94, O at 2.01 Å", "atoms_with_most_spin": [{"atom": "Ti106", "spin": 1.01}, {"atom": "La16", "spin": 0.22, "from_the_added_atom_angstrom": 6.7, "bonds": "O at 2.25, O at 2.43, O at 2.52, O at 2.55, O at 2.56, O at 3.16 Å"}, {"atom": "La15", "spin": 0.17, "from_the_added_atom_angstrom": 7.5, "bonds": "O at 2.31, O at 2.38, O at 2.46, O at 2.46, O at 2.67, O at 2.71 Å"}, {"atom": "La27", "spin": 0.16, "from_the_added_atom_angstrom": 6.2, "bonds": "O at 2.30, O at 2.35, O at 2.44, O at 2.46, O at 2.49, O at 3.18 Å"}], "trapped_pairs": [{"what": "a pair of electrons", "mainly_on": [{"atom": "La29", "share": 0.15, "from_the_added_atom_angstrom": 4.6, "bonds": "O at 2.34, O at 2.35, O at 2.39, O at 2.48, O at 2.57, O at 2.97 Å"}]}], "other_minima": [{"uncorrected_energy_over_this_in_hse06_ev": 0.01, "unpaired_electrons": 4}, {"uncorrected_energy_over_this_in_hse06_ev": 0.26, "unpaired_electrons": 4, "carriers": "some away from the defect"}, {"uncorrected_energy_over_this_in_hse06_ev": 0.29, "unpaired_electrons": 2}, {"uncorrected_energy_over_this_in_hse06_ev": 0.72, "unpaired_electrons": 2, "carriers": "on or beside the defect"}], "unpaired_electrons_tried_in_either_method": [0, 2, 4], "starts": {"HSE06": 5, "r²SCAN": 23}, "largest_force_ev_per_angstrom": 0.03, "relaxed_positions_of_atoms_that_moved_over_0.15_angstrom": {"La1": [9.09, 5.41, 1.01], "La2": [9.54, 12.14, 7.94], "La3": [7.54, 2.17, 2.53], "La4": [2.31, 3.65, 7.25], "La7": [7.58, 2.23, 11.09], "La8": [10.54, 0.8, 5.07], "La9": [6.11, 7.58, 10.99], "La10": [8.07, 8.79, 8.29], "La11": [1.72, 0.1, 9.82], "La12": [5.77, 8.9, 4.66], "La13": [4.6, 3.35, 4.37], "La14": [8.77, 5.08, 9.04], "La15": [11.73, 7.1, 7.65], "La17": [0.61, 3.92, 10.63], "La19": [6.76, 2.61, 7.63], "La20": [8.08, 5.87, 4.85], "La21": [7.6, 12.4, 4.99], "La22": [10.21, 7.52, 11.14], "La24": [5.36, -0.79, 9.16], "La25": [11.79, 10.49, 10.42], "La26": [5.64, 5.74, 1.87], "La27": [0.82, 10.31, 6.2], "La28": [3.4, 10.51, 11.77], "La29": [4.45, 4.26, 10.69], "La30": [5.9, 11.89, 2.12], "La31": [2.56, 10.52, 3.07], "La32": [3.64, 8.93, 8.15], "La33": [8.14, 11.07, 11.3], "La35": [10.29, 11.55, 1.65], "La36": [7.95, 8.83, 1.65], "La37": [10.97, 2.41, 8.06], "La38": [-0.32, 4.52, 4.33], "La39": [3.25, 0.17, 6.35], "La40": [2.2, 7.7, -1.41], "La41": [11.21, 1.21, 12.9], "La42": [5.55, 6.01, 7.54], "O43": [1.38, 5.34, 5.98], "O44": [2.38, 9.37, 10.05], "O46": [11.51, 0.54, 2.82], "O47": [8.13, 8.66, 11.37], "O48": [9.87, 7.5, 1.12], "O50": [2.74, 2.18, 5.2], "O51": [6.91, 7.3, 3.28], "O52": [9.48, 4.95, 3.27], "O53": [9.71, 7.17, 8.76], "O56": [11.24, 2.86, 5.73], "O57": [4.27, 6.12, 12.45], "O58": [7.47, 10.28, 3.91], "O59": [7.56, 4.69, 6.87], "O60": [11.84, 2.11, 10.79], "O61": [3.53, 11.3, 7.53], "O62": [10.0, 5.08, 11.12], "O63": [6.48, 3.9, 9.58], "O66": [4.28, 6.92, 9.4], "O68": [1.17, 9.04, 4.09], "O69": [4.46, 7.64, 6.24], "O70": [7.51, 7.97, 6.07], "O71": [13.86, 14.64, 7.46], "O72": [5.46, 9.64, 0.94], "O73": [5.95, 9.64, 9.32], "O74": [6.63, 4.16, 3.35], "O75": [5.88, 1.21, 4.06], "O76": [7.31, 0.12, 10.18], "O78": [6.21, 0.85, 1.02], "O79": [5.81, 3.19, 12.46], "O80": [8.63, 1.14, 6.78], "O81": [3.81, -0.46, 11.07], "O82": [12.16, 7.82, 9.87], "O83": [5.48, 0.59, 7.18], "O84": [7.08, 6.74, 9.1], "O85": [1.69, 8.31, 6.92], "O86": [7.17, 6.75, 0.4], "O88": [8.69, 0.59, 3.76], "O89": [9.79, -0.66, 12.53], "O90": [10.23, 6.82, 5.45], "O91": [10.43, 11.38, 5.59], "O92": [4.67, 3.93, 6.8], "O93": [0.97, -0.89, 11.9], "O94": [3.79, 5.37, 3.38], "O95": [8.89, 2.59, 9.15], "O96": [3.89, 8.51, 3.16], "O97": [7.76, 10.95, 7.05], "O98": [8.89, 2.98, 0.64], "O99": [4.58, 11.19, 4.17], "O100": [2.26, 9.12, 0.96], "O101": [10.08, 9.53, 2.89], "O102": [9.58, 10.35, 9.49], "O103": [11.4, 4.54, 8.48], "O104": [2.47, 4.66, 9.42], "O105": [1.64, 12.02, 4.67], "Ti106": [4.06, 8.43, 1.23]}}]}